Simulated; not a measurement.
{"formula": "Zr2TaRu", "space_group": "Imm2", "property": "relaxed structure and formation energy", "method": {"name": "r²SCAN", "program": "dft", "known_error": "On alloys and other crystals with few anions or none in our tests, it missed measured formation enthalpies by 0.05 eV per atom and volumes by 1.5% on average. Its competing phases and elements may have used any of our builds. Put on one zero, their energies agreed within 0.13 meV per atom in nine of ten, but about one magnetic run in fifty ended in another state."}, "notes": ["A learned potential took the relaxation's first steps, and DFT finished it. No distortion of lower symmetry was looked for, except any that an order of spins or orbitals brings, so the crystal may be unstable against one.", "The values with spin–orbit coupling rest on a further run, with no atom moved. All the others leave it out.", "The hull is built from a list of measured and predicted phases of these elements, in the same method. Most of those were relaxed by a learned potential and then loosely by DFT, which in a few left the potential's cell as it was.", "In our tests the cohesive energies of 22 transition metals missed by 0.4 eV per atom on average, and a compound carries its elements' errors in proportion.", "The states at the Fermi level are averaged over about 0.1 eV.", "A label such as Zr1 counts that element's sites, in the structure's order.", "The formation energy is relative to ω-Zr (lower in r²SCAN than its usual form), bcc Ta and hcp Ru.", "Our list of phases has no other structure of this formula, so none was compared."], "values": {"formation_energy_eV_per_atom": -0.261, "energy_above_hull_meV_per_atom": 114, "cohesive_energy_eV_per_atom": 6.67, "band_gap_eV": 0.0, "states_at_fermi_level_per_eV_per_atom": 0.8, "unenhanced_sommerfeld_coefficient_mJ_per_K2_per_mol_of_atoms": 1.89, "density_g_per_cm3": 10.28, "volume_Å3_per_atom": 18.76, "magnetic_order": "none", "formation_energy_with_spin_orbit_eV_per_atom": -0.262, "band_gap_with_spin_orbit_eV": 0.0, "states_at_fermi_level_with_spin_orbit_per_eV_per_atom": 0.81, "dimensions_of_bonding": 3, "is_polar": true, "nearest_neighbours_Å": {"Ta–Ru": 2.7, "Zr–Ru": 2.84}, "neighbours": {"Zr1": "4 Ru (2 at 2.84 and 2 at 3.46 Å), 4 Ta at 2.91 Å and 6 Zr (2 at 3.07 and 4 at 3.26 Å)", "Zr2": "4 Ru at 2.89 Å, 4 Ta (2 at 3.06 and 2 at 3.27 Å) and 6 Zr (2 at 3.07 and 4 at 3.26 Å)", "Ta": "2 Ru at 2.70 Å, 8 Zr (4 at 2.91, 2 at 3.06 and 2 at 3.27 Å) and 2 Ta at 3.26 Å", "Ru": "2 Ta at 2.70 Å, 8 Zr (2 at 2.84, 4 at 2.89 and 2 at 3.46 Å) and 2 Ru at 3.26 Å"}, "lowest_mixture_of_other_formulas": [{"formula": "Zr2Ta3Ru", "space_group": "P6_3/mmc", "share_of_atoms": 0.5, "formation_energy_eV_per_atom": -0.27, "structure_is_by_analogy": true}, {"formula": "ZrRu", "space_group": "Pm-3m", "share_of_atoms": 0.333, "formation_energy_eV_per_atom": -0.72, "structure_is_from": "the Materials Project"}, {"formula": "Zr", "share_of_atoms": 0.167}], "energy_above_that_mixture_meV_per_atom": 114}, "structure": {"cell": {"a": 3.263, "b": 4.759, "c": 9.668}, "sites": [["Zr", "2a", 0, 0, 0], ["Zr", "2b", 0, 0.5, 0.231], ["Ta", "2a", 0, 0, 0.4628], ["Ru", "2b", 0, 0.5, 0.7399]], "relaxed_in": "r²SCAN", "before_relaxation": {"source": "a calculated one from the Alexandria database", "space_group": "Imm2", "cell": {"a": 3.274, "b": 4.778, "c": 9.696}, "sites": [["Zr", "2a", 0, 0, 0], ["Zr", "2b", 0, 0.5, 0.2317], ["Ta", "2a", 0, 0, 0.4657], ["Ru", "2b", 0, 0.5, 0.7415]]}}, "notes_on_the_results": {"notes": ["No lower state came from starting with parallel or opposed spins."]}, "run_times": {"relaxation_and_ground_state": ["The learned potential PET-MAD, first guess at the structure, which DFT may not use (4 atoms): 17 s on 4 vCPUs (AMD EPYC).", "r²SCAN single point, 17 runs: from 7 s (4 atoms, 432 k-points, spin-polarised, light settings) to 52 s (8 atoms, 240 k-points, spin-polarised, light settings) on 4 vCPUs, summing to 6.6 min.", "r²SCAN relaxation (4 atoms, 480 k-points, 6 steps): 51 s on 4 vCPUs (Intel Xeon).", "r²SCAN relaxation (4 atoms, 2,880 k-points, 6 steps): 17 s on 16 vCPUs (AMD EPYC).", "r²SCAN single point with band energies (4 atoms, 576 k-points, bands at 438 k-points): 14 s on 4 vCPUs (AMD EPYC).", "r²SCAN single point with density of states (4 atoms, 2,000 k-points): 39 s on 4 vCPUs (Intel Xeon).", "r²SCAN+SOC single point with density of states (4 atoms, 2,000 k-points): 31 s on 16 vCPUs (Intel Xeon).", "Together these used 47 vCPU-minutes."]}}